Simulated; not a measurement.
{"formula": "Cs2RbInP2", "space_group": "Ibam", "property": "relaxed structure and formation energy", "method": {"name": "r²SCAN+rVV10", "program": "dft"}, "notes": ["A learned potential took the relaxation's first steps, and DFT finished it. No distortion of lower symmetry was looked for, except any that an order of spins or orbitals brings, so the crystal may be unstable against one.", "The hull is built from a list of measured and predicted phases of these elements, in the same method. Most of those were relaxed by a learned potential and then loosely by DFT, which in a few left the potential's cell as it was.", "The formation energy is relative to bcc Cs, bcc Rb, fcc In and black P (measured enthalpies usually start from red P or else from white P, which lies higher).", "Our list of phases has no other structure of this formula, so none was compared.", "The gap in r²SCAN+rVV10 is typically 20 to 30% too narrow, by our tests."], "values": {"formation_energy_eV_per_atom": -0.551, "energy_above_hull_meV_per_atom": 0, "cohesive_energy_eV_per_atom": 2.57, "band_gap_eV": 1.16, "gap_is_direct": false, "least_direct_gap_eV": 1.18, "density_g_per_cm3": 4.15, "volume_Å3_per_atom": 35.24, "magnetic_order": "none", "dimensions_of_bonding": 3, "is_polar": false, "nearest_neighbours_Å": {"In–P": 2.65, "Rb–P": 3.35, "Cs–P": 3.51}, "neighbours": {"Cs": "4 P (1 at 3.51, 1 at 3.68 and 2 at 3.75 Å) and 2 In at 3.76 Å [CsP₄, with angles of 76, 112, 123 and 135°; 1 more P at 4.23 Å]", "Rb": "4 P at 3.35 Å [RbP₄, with angles of 84, 118 and 130°]", "In": "4 P at 2.65 Å [InP₄ tetrahedron, angles 98 to 116°]", "P": "2 In at 2.65 Å (82° apart), 2 Rb at 3.35 Å and 4 Cs (1 at 3.51, 1 at 3.68 and 2 at 3.75 Å)"}, "shortest_distances_of_other_pairs_Å": {"Rb–Rb": 3.47, "In–In": 3.47, "Cs–Rb": 3.88, "Rb–In": 3.9}, "lowest_mixture_of_other_formulas": [{"formula": "Cs3InP2", "space_group": "P-1", "share_of_atoms": 0.667, "formation_energy_eV_per_atom": -0.544, "structure_is_from": "the Materials Project"}, {"formula": "Rb3InP2", "space_group": "Ibam", "share_of_atoms": 0.333, "formation_energy_eV_per_atom": -0.506, "structure_is_by_analogy": true}], "energy_above_that_mixture_meV_per_atom": -20}, "structure": {"cell": {"a": 7.793, "b": 15.658, "c": 6.931}, "sites": [["Cs", "8j", 0.2345, 0.3218, 0], ["Rb", "4a", 0, 0, 0.25], ["In", "4b", 0.5, 0, 0.25], ["P", "8j", 0.1808, 0.5909, 0]], "relaxed_in": "r²SCAN+rVV10", "before_relaxation": {"source": "a calculated one from the Alexandria database", "space_group": "Ibam", "cell": {"a": 8.037, "b": 15.979, "c": 7.07}, "sites": [["Cs", "8j", 0.2144, 0.3208, 0], ["Rb", "4a", 0, 0, 0.25], ["In", "4b", 0.5, 0, 0.25], ["P", "8j", 0.1806, 0.5881, 0]]}}, "notes_on_the_results": {"notes": ["Through its 4 P, In shares edges with 2 In. That count leaves out Cs and Rb.", "The relaxed crystal is itself among the listed phases, one from Alexandria.", "No moments survive from a start with parallel spins.", "The band gap is indirect, from a point near k = (0, 0.37, 0) to Γ. At their nearest, the two edges' k-points lie 0.15 Å⁻¹ apart. The least direct gap lies at Γ. Here k is in the reciprocal axes of the conventional cell."], "on_the_method": {"known_error": "On compounds with a large volume per atom in our tests, it missed measured formation enthalpies by 0.06 eV per atom and volumes by 1.7% on average. Its competing phases and elements may have used any of our builds. Put on one zero, their energies agreed within 0.13 meV per atom in nine of ten, but about one magnetic run in fifty ended in another state."}}, "run_times": {"relaxation_and_ground_state": ["The learned potential PET-MAD, first guess at the structure, which DFT may not use (12 atoms): 13 s on 4 vCPUs (Intel Xeon).", "r²SCAN+rVV10 single point (12 atoms, 24 k-points, spin-polarised): 11 s on 4 vCPUs (Intel Xeon).", "r²SCAN+rVV10 relaxation (12 atoms, 24 k-points, 6 steps): 21 s on 4 vCPUs (Intel Xeon).", "r²SCAN+rVV10 relaxation (12 atoms, 96 k-points, 2 steps): 9 s on 16 vCPUs (Intel Xeon).", "r²SCAN+rVV10 single point with band energies (12 atoms, 24 k-points, bands at 30 k-points): 4 s on 16 vCPUs (AMD EPYC).", "r²SCAN+rVV10 single point with band energies (12 atoms, 24 k-points, bands at 20 k-points): 21 s on 4 vCPUs (Intel Xeon).", "Together these used 7.9 vCPU-minutes."]}}